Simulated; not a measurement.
{"formula": "Nb2MoTe2Se4", "space_group": "R3m", "property": "magnetic moments under pressure", "method": {"name": "r²SCAN+rVV10, from cells of slightly less and more volume with the shape and atoms relaxed, at 0 K", "program": "dft", "known_error": "In our tests of r²SCAN on three strongly magnetic metals, the net moment's fall with pressure was within 12% of the measured one in two of them, but three times too small in YFe₂, and in 29 crystals whose d ln m/d ln V was 1 or more, another meta-GGA found no magnetic order in half, and typically differed by a factor of two in the rest."}, "notes": ["Its molecules, chains or layers are only weakly bound to one another, so the modulus, and any slope per GPa, is rough.", "The values leave out spin–orbit coupling.", "The remaining notes are on the crystal's structure and ground state.", "r²SCAN+rVV10 can give a metal moments that are too large, or that the real one lacks, and can choose the wrong order."], "caution": "The crystal's structure or ground state is in some doubt; see the notes after the results.", "structure": {"cell": {"a": 3.495, "c": 59.99}, "sites": [["Nb", "3a", 0, 0, 0], ["Nb", "3a", 0, 0, 0.4414], ["Mo", "3a", 0, 0, 0.2202], ["Te", "3a", 0, 0, 0.8567], ["Te", "3a", 0, 0, 0.9171], ["Se", "3a", 0, 0, 0.0804], ["Se", "3a", 0, 0, 0.1357], ["Se", "3a", 0, 0, 0.3056], ["Se", "3a", 0, 0, 0.361]], "relaxed_in": "r²SCAN+rVV10", "starting_structure": "a calculated one from the Alexandria database"}, "values": {"log_moment_slope_with_log_volume": 0.72, "hydrostatic_bulk_modulus_GPa": 35.6}, "ground_state": {"method": "r²SCAN+rVV10", "program": "dft", "energy_above_hull_meV_per_atom": 7, "magnetic_order": "ferromagnetic", "kind_of_order_is_decided_in_this_method": false}, "notes_on_the_results": {"notes": ["With 2% less and more volume (steps of 0.02 in ln V), and the shape and atoms relaxed, in the same magnetic order, the pressure changes by +0.79 and −0.64 GPa, which is a bulk modulus of 35.6 GPa. Each 1% of volume changes a by 0.15% and c by 0.71%.", "The integral of the spin density's size, which is 0.21 μB per atom, changes by −1.57% when squeezed and by +1.31% when stretched, so d ln m/d ln V is 0.72. The net moment changes by −0.023 and +0.020 μB per formula unit.", "The remaining notes are on the crystal's structure and ground state.", "The crystal's relaxation began in space group P3m1 with 9 atoms in the primitive cell, and didn't keep that symmetry.", "The magnetic order is undecided, since the lowest states are too close to rank with confidence."]}, "run_times": {"this_property": ["r²SCAN+rVV10 relaxation in a fixed cell, 7 runs (36 atoms, 160 k-points, spin-polarised): from 2.5 min (1 step) to 9.9 min (6 steps) on 16 vCPUs (AMD EPYC), summing to 43 min."]}}